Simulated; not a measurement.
{"formula": "Li2NpTe3", "space_group": "C2/m", "property": "relaxed structure and formation energy", "method": {"name": "r²SCAN+rVV10", "program": "dft", "known_error": "On compounds of Pa to Cm in our tests, with or without rVV10, it missed over 50 measured formation enthalpies by 0.07 to 0.08 eV per atom and 147 volumes by 2.2% on average."}, "notes": ["A learned potential took the relaxation's first steps, and DFT finished it. No distortion of lower symmetry was looked for, except any that an order of spins or orbitals brings, so the crystal may be unstable against one.", "The values with spin–orbit coupling rest on a further run, with no atom moved and the spins started along c. All the others leave it out. With Pa to Cm we haven't tested the coupling's effect on the formation energy against measurement, and it can differ much between functionals and between programs.", "The hull is built from a list of measured and predicted phases of these elements, in the same method. Most of those were relaxed by a learned potential and then loosely by DFT, which in a few left the potential's cell as it was.", "In our tests the cohesive energies of Th to Cm missed by up to 1 eV per atom.", "A label such as Li1 counts that element's sites, in the structure's order.", "The formation energy is relative to bcc Li, α-Np and trigonal Te.", "Our list of phases has no other structure of this formula, so none was compared.", "A partly filled 5f shell has several states in r²SCAN, and a calculation can end in one that is up to 0.1 eV per atom above the lowest, with another gap and another ranking of the magnetic orders.", "The moments on neptunium are the spins alone, without the orbital moment, which opposes the spin and is usually as large or larger. The real moments on neptunium, and their order, may be quite different, or they may vanish.", "Neptunium has no stable isotope, so this crystal is radioactive.", "With moments on an open 5f shell, the gap in r²SCAN+rVV10 was typically one to two thirds of HSE06's in our tests, both without spin–orbit coupling, which may narrow them.", "With spin–orbit coupling a gap in r²SCAN+rVV10 is usually too narrow, so it needn't be nearer the real one than the gap without.", "r²SCAN+rVV10 can choose the wrong magnetic order, or give one to a crystal that really has none."], "values": {"formation_energy_eV_per_atom": -1.115, "energy_above_hull_meV_per_atom": 76, "cohesive_energy_eV_per_atom": 3.73, "band_gap_eV": 0.87, "gap_is_direct": false, "least_direct_gap_eV": 0.93, "density_g_per_cm3": 6.25, "volume_Å3_per_atom": 28.04, "magnetic_order": "antiferromagnetic", "kind_of_order_is_decided_in_this_method": true, "net_moment_μB_per_formula_unit": 0.0, "formation_energy_with_spin_orbit_eV_per_atom": -1.107, "band_gap_with_spin_orbit_eV": 0.68, "dimensions_of_bonding": 3, "is_polar": false, "nearest_neighbours_Å": {"Li–Te": 2.97, "Np–Te": 3.04}, "neighbours": {"Li1": "6 Te (2 at 2.99 and 4 at 3.04 Å) [LiTe₆ octahedron]", "Li2": "6 Te (4 at 3.06 and 2 at 3.09 Å) [LiTe₆ octahedron]", "Li3": "6 Te (2 at 2.97, 2 at 3.04 and 2 at 3.07 Å) [LiTe₆ octahedron]", "Np": "6 Te (4 at 3.04 and 2 at 3.05 Å) [NpTe₆ octahedron]", "Te1": "4 Li (1 at 2.99, 2 at 3.07 and 1 at 3.09 Å) and 2 Np at 3.05 Å", "Te2": "4 Li (1 at 2.97, 2 at 3.04 and 1 at 3.06 Å) and 2 Np at 3.04 Å"}, "lowest_mixture_of_other_formulas": [{"formula": "Li2Te", "space_group": "Fm-3m", "share_of_atoms": 0.5, "formation_energy_eV_per_atom": -1.178, "structure_is_from": "the Materials Project"}, {"formula": "NpTe2", "space_group": "Immm", "share_of_atoms": 0.5, "formation_energy_eV_per_atom": -1.203, "structure_is_by_analogy": true}], "energy_above_that_mixture_meV_per_atom": 76}, "structure": {"cell": {"a": 7.488, "b": 12.97, "c": 7.365, "beta": 109.79}, "sites": [["Li", "2a", 0, 0, 0], ["Li", "2d", 0, 0.5, 0.5], ["Li", "4g", 0, 0.3284, 0], ["Np", "4h", 0, 0.1661, 0.5], ["Te", "4i", 0.2483, 0, 0.7564], ["Te", "8j", 0.2488, 0.1678, 0.2483]], "relaxed_in": "r²SCAN+rVV10", "before_relaxation": {"source": "a calculated one from the Alexandria database", "space_group": "C2/m", "cell": {"a": 7.485, "b": 12.966, "c": 7.358, "beta": 109.75}, "sites": [["Li", "2a", 0, 0, 0], ["Li", "2d", 0, 0.5, 0.5], ["Li", "4g", 0, 0.3303, 0], ["Np", "4h", 0, 0.1663, 0.5], ["Te", "4i", 0.248, 0, 0.7544], ["Te", "8j", 0.2495, 0.1676, 0.2493]]}}, "notes_on_the_results": {"notes": ["Through their 6 Te, Li1 and Li3 each share edges with 8 Li and 4 Np, and corners with 2 Li (Li–Te–Li 179°) and 4 Np. Through its 6 Te, Li2 shares edges with 6 Li and 6 Np, and corners with 6 Li (Li–Te–Li 179°). Through its 6 Te, Np shares edges with 9 Li and 3 Np, and corners with 6 Li.", "The band gap is indirect, from a point near k = (0.2, 1, 0.2) to the zone-boundary point k = (0, 1, 0.5). At their nearest, the two edges' k-points lie 0.27 Å⁻¹ apart. The least direct gap lies at a point near k = (0.2, 1, 0.24). Here k is in the reciprocal axes of the conventional cell.", "Spin–orbit coupling changes the gap by at most a third, and on average narrows the direct gaps by under a third of the least one, so the bands are taken not to be inverted by it."]}, "run_times": {"relaxation_and_ground_state": ["The learned potential PET-OMat, first guess at the structure, which DFT may not use (12 atoms): 6 s on 4 vCPUs (AMD EPYC).", "r²SCAN+rVV10 single point (12 atoms, 30 k-points, spin-polarised): 1.9 min on 4 vCPUs (Intel Xeon).", "r²SCAN+rVV10 single point, 17 runs (spin-polarised): from 16 s (12 atoms, 135 k-points, light settings) to 17 min (24 atoms, 90 k-points, light settings) on 16 vCPUs, summing to 45 min.", "r²SCAN+rVV10 relaxation, 2 runs (12 atoms, spin-polarised, 5 steps): 2.2 min (5×5×5 k-mesh) and 4.3 min (4×4×4 k-mesh) on 16 vCPUs.", "r²SCAN+rVV10 single point with band energies, 4 runs (12 atoms, spin-polarised): from 92 s (36 k-points, bands at 12 k-points) to 2.4 min (5×5×5 k-mesh, bands at 148 k-points) on 16 vCPUs, summing to 7.5 min.", "r²SCAN+rVV10+SOC single point with band energies, 2 runs (12 atoms, 36 k-points): 6.5 min (bands at 12 k-points) and 28 min (with a search for the band edges over many further k-points) on 16 vCPUs (Intel Xeon).", "Together these used 25 vCPU-hours."]}}